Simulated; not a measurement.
{"formula": "LaIn(AsO4)2", "space_group": "I-4", "property": "spin–orbit splittings at the band edges", "method": {"name": "r²SCAN with spin–orbit coupling", "program": "dft", "known_error": "In our tests on 11 semiconductors with no atom heavier than tellurium, r²SCAN's split-off energies were typically 5% under the measured ones (in Carrier and Wei, arXiv:cond-mat/0403409), while its gaps are usually too narrow, and its spin splittings have had only one test against measurement (Sakano et al., arXiv:1205.3005)."}, "notes": ["The bands, and so the gap, were made self-consistent with spin–orbit coupling, with no atom moved.", "The remaining notes are on the crystal's structure and ground state.", "The gap in r²SCAN is typically 20 to 30% too narrow, by our tests."], "structure": {"cell": {"a": 5.015, "c": 11.577}, "sites": [["La", "2a", 0, 0, 0], ["In", "2c", 0, 0.5, 0.25], ["As", "2b", 0, 0, 0.5], ["As", "2d", 0, 0.5, 0.75], ["O", "8g", 0.1339, 0.2489, 0.4194], ["O", "8g", 0.1581, 0.7505, 0.8223]], "relaxed_in": "r²SCAN", "starting_structure": "a calculated one from the Alexandria database"}, "values": {"r²SCAN_gap_without_the_coupling_eV": 2.66, "r²SCAN_gap_with_the_coupling_eV": 2.65, "valence_top_at": "Γ", "conduction_bottom_at": "Γ", "valence_spin_splitting_meV": 0, "valence_spin_splitting_coefficient_α_eV_Å": "under 0.05", "conduction_spin_splitting_meV": 0, "conduction_spin_splitting_coefficient_α_eV_Å": "under 0.05"}, "ground_state": {"method": "r²SCAN", "program": "dft", "energy_above_hull_meV_per_atom": 67, "magnetic_order": "none"}, "notes_on_the_results": {"notes": ["Without the coupling, neither edge is a threefold level that lies clear of the other bands, so no split-off energy is given.", "Spins at the valence edge: the band's two branches lie within 1 meV of each other. Near Γ they have no splitting that is linear in k, or one with a coefficient under 0.05 eV Å.", "Spins at the conduction edge: the band's two branches lie within 1 meV of each other. Near Γ they have no splitting that is linear in k, or one with a coefficient under 0.05 eV Å."]}, "run_times": {"this_property": ["r²SCAN+SOC single point with band energies (12 atoms, 75 k-points, with a search for the band edges over many further k-points): 26 s on 16 vCPUs (AMD EPYC)."]}}